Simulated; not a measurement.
{"formula": "Hf3Rh4Ge2Si2", "space_group": "Immm", "property": "optical response and colour of a metal", "method": {"name": "r²SCAN", "program": "dft", "known_error": "In our tests on 21 metals, its reflectance near 633 nm missed the measured one by 4 percentage points in the median, but by 19 to 28 in copper, TiN and AuAl₂, and in an earlier test by 38 in VN."}, "notes": ["The spectrum is that of independent particles, without local fields or spin–orbit coupling. The free electrons' damping isn't calculated, but taken as 0.1 eV. The transitions between bands are smeared by 0.1 eV, and their lifetimes, which would smooth peaks and dips, are left out.", "A reflectance is a flat surface's at normal incidence, and the colour is that of its mirror reflection in daylight. They and ε are means over polarisations. The film is free-standing and has that mean ε, and the sunlight is AM1.5G. The sphere is far smaller than the wavelength, and a value for a range is a mean over photon energy.", "The lowest plasmon is taken as the first energy at which ε₁ rises through zero with an ε₂ under 2, or under 5 if that zero is sharp. The strongest peak of energy loss can lie far higher. Over 8 eV ε₁ often grazes zero, so the plasmon can be many eV wide, and another zero could have counted. Its energy hasn't been tested against measurement."], "structure": {"cell": {"a": 3.816, "b": 6.871, "c": 13.207}, "sites": [["Hf", "2a", 0, 0, 0], ["Hf", "4j", 0.5, 0, 0.3742], ["Rh", "8l", 0, 0.2975, 0.3238], ["Ge", "4h", 0, 0.196, 0.5], ["Si", "4i", 0, 0, 0.2167]], "relaxed_in": "r²SCAN", "starting_structure": "a guess, made by putting other elements into another crystal's structure, and relaxing or resizing it with learned potentials"}, "values": {"unscreened_plasma_energy_of_free_electrons_eV": 3.22, "least_unscreened_plasma_energy_over_polarisations_eV": 2.39, "polarisation_of_plasmon_and_onset": "along a", "lowest_plasmon_eV": 19.62, "interband_onset_eV": null, "reflectance_percent": {"450 nm": 51, "550 nm": 50, "633 nm": 51, "650 nm": 51}, "permittivity_at_633_nm": {"ε1": 7.2, "ε2": 22}, "interband_ε2": {"0.5 eV": 46, "0.75 eV": 25, "1 eV": 16, "1.25 eV": 19, "1.5 eV": 23, "2 eV": 22, "3 eV": 14, "5 eV": 9.1}, "colour_CIELAB": {"L*": 76, "a*": 0, "b*": 0, "C*": 1}, "sunlight_absorbed_by_an_opaque_piece_percent": 48, "daylight_through_a_10_nm_film_percent": 21, "width_of_hyperbolic_range_eV": 0.0, "absorption_of_a_small_sphere_in_water_um2_per_um3": {"400 to 700 nm": 12, "700 to 1350 nm": 4.9}, "mean_interband_ε2_from_800_to_2500_nm": 23}, "ground_state": {"method": "r²SCAN", "program": "dft", "energy_above_hull_meV_per_atom": 4, "magnetic_order": "none"}, "notes_on_the_results": {"notes": ["The free electrons' plasma energy is 3.22 eV (4.2 along a, 2.4 along b and 2.7 along c). The plasmon is given for light polarised along a, where the crystal conducts best. That polarisation's ε₁ first rises through zero at 1.12 eV, but with an ε₂ of 14 that is too damped to count as a plasmon. The lowest zero that is sharp, or has little loss, is the plasmon at 19.62 eV.", "Up to 8 eV, the mean ε₂ of the transitions between bands has a local peak of 25 at 1.4 eV. For light polarised along a, the ε₂ of the transitions between bands is already over 1 at 0.3 eV, the lowest energy that is looked at, so no onset is given. A clear window, in which it stays under 1 just above the plasmon, is looked for only where the plasmon lies under 5 eV.", "At 633 nm, depending on the polarisation, it reflects 50% along a, 56% along b and 48% along c, a contrast of 8 points.", "The absorption of a small sphere of it in water has no strong, clear peak between 0.5 and 5 eV, but rises to 46 μm² per μm³ by 5 eV. The sphere's plasmon needs ε₁ near −3.5 and a small ε₂.", "From 2.43 eV to 3.86 eV, ε₁ is negative for one polarisation and positive for another, and that is the widest of several such stretches. But to count as hyperbolic it has to be larger in size than ε₂ in both, and no such range is 0.05 eV wide. Within that stretch it comes nearest at 2.88 eV, where ε is −0.99 + 13i along a, −4.3 + 17i along b and 7.5 + 17i along c."]}, "run_times": {"this_property": ["r²SCAN single point with independent-particle optics (11 atoms, 432 k-points, 180 bands, k·p interpolation between the k-points): 3.1 min on 4 vCPUs (AMD EPYC)."]}}